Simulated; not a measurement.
{"formula": "Rb2BeSiO4", "space_group": "Fddd", "property": "effective masses", "method": {"name": "r²SCAN without spin–orbit coupling or phonons, as the bare bands' conductivity masses, averaged over each edge's carriers at 300 K", "program": "The DFT code and BoltzTraP2 26.3.1", "known_error": "We have no test on bands as narrow as its holes', whose masses depend strongly on the functional, and whose real carriers often hop as small polarons, while in our tests the electrons' masses of 12 semiconductors were 8% off HSE06's."}, "notes": ["A carrier's mass is the harmonic mean over directions.", "The distance to the next band is the least at one k-point, among the states within 0.1 eV of the edge.", "Values are capped at 50 mₑ. A heavier mass is only rough, and the interpolation's noise can make it far too light.", "The remaining notes are on the crystal's structure and ground state.", "The gap in r²SCAN is typically 20 to 30% too narrow, by our tests."], "caution": "The crystal's structure or ground state is in some doubt; see the notes after the results.", "structure": {"origin_choice": 2, "cell": {"a": 4.434, "b": 11.487, "c": 20.181}, "sites": [["Rb", "16g", 0.125, 0.125, 0.2969], ["Be", "8a", 0.125, 0.125, 0.125], ["Si", "8b", 0.125, 0.125, 0.625], ["O", "32h", 0.1221, 0.2987, 0.8332]], "relaxed_in": "r²SCAN", "starting_structure": "a calculated one from the Alexandria database"}, "values": {"electron_mass_mₑ": 0.45, "electron_masses_by_direction_mₑ": {"along b": 0.42, "along a": 0.47, "along c": 0.47}, "electron_density_of_states_mass_mₑ": 0.45, "effective_density_of_conduction_states_at_300_K_per_cm3": 7.5e+18, "conduction_bottom_at": "Γ", "distance_to_the_next_conduction_band_eV": 1.5, "hole_mass_mₑ": 4.5, "hole_masses_by_direction_mₑ": {"along a": 1.8, "along b": 8.9, "along c": "over 50"}, "hole_density_of_states_mass_mₑ": 8.7, "effective_density_of_valence_states_at_300_K_per_cm3": 6.5e+20, "valence_top_at": "Γ", "distance_to_the_next_valence_band_eV": 0.0}, "ground_state": {"method": "r²SCAN", "program": "dft", "energy_above_hull_meV_per_atom": 54, "magnetic_order": "none"}, "notes_on_the_results": {"notes": ["Holes, whose edge lies at Γ: 1.79 mₑ along a, 8.94 along b and 1200 along c, with a harmonic mean of 4.46. Their density-of-states mass, with all bands and valleys, is 8.74 mₑ. At the edge's own wavevector, the next band lies 0.01 eV lower. Among the states within 0.1 eV of the edge, that vertical distance falls to zero.", "The remaining notes are on the crystal's structure and ground state.", "The crystal lies 54 meV per atom above another structure of this formula, one from our own calculations in space group Cmc2_1."]}, "run_times": {"this_property": ["r²SCAN single point with band energies, 5 runs (16 atoms, 48 k-points): from 6 s (bands at 217 k-points) to 17 s (bands at 320 k-points) on 16 vCPUs, summing to 53 s.", "r²SCAN single point with band energies (16 atoms, 48 k-points, bands at 25 k-points): 14 s on 4 vCPUs (Intel Xeon).", "BoltzTraP2, band interpolation and Boltzmann transport (16 atoms, 5 bands, 385 irreducible k-points): 11 s on 4 vCPUs (AMD EPYC).", "Together these used 16 vCPU-minutes."]}}